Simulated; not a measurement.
{"formula": "CaRh4In3", "space_group": "P4/mmm", "property": "relaxed structure and formation energy", "method": {"name": "r²SCAN", "program": "dft", "known_error": "On alloys and other crystals with few anions or none in our tests, it missed measured formation enthalpies by 0.05 eV per atom and volumes by 1.5% on average. Its competing phases and elements may have used any of our builds. Put on one zero, their energies agreed within 0.13 meV per atom in nine of ten, but about one magnetic run in fifty ended in another state."}, "notes": ["A learned potential took the relaxation's first steps, and DFT finished it. No distortion of lower symmetry was looked for, except any that an order of spins or orbitals brings, so the crystal may be unstable against one.", "The hull is built from a list of measured and predicted phases of these elements, in the same method. Most of those were relaxed by a learned potential and then loosely by DFT, which in a few left the potential's cell as it was.", "In our tests the cohesive energies of 22 transition metals missed by 0.4 eV per atom on average, and a compound carries its elements' errors in proportion.", "The states at the Fermi level are averaged over about 0.1 eV.", "A label such as In1 counts that element's sites, in the structure's order.", "The formation energy is relative to fcc Ca, fcc Rh and tetragonal In.", "Our list of phases has no other structure of this formula, so none was compared."], "values": {"formation_energy_eV_per_atom": -0.547, "energy_above_hull_meV_per_atom": 0, "cohesive_energy_eV_per_atom": 4.43, "band_gap_eV": 0.0, "states_at_fermi_level_per_eV_per_atom": 0.17, "unenhanced_sommerfeld_coefficient_mJ_per_K2_per_mol_of_atoms": 0.4, "density_g_per_cm3": 9.72, "volume_Å3_per_atom": 17.01, "magnetic_order": "none", "dimensions_of_bonding": 3, "is_polar": false, "nearest_neighbours_Å": {"Rh–In": 2.75, "Ca–Rh": 2.86}, "neighbours": {"Ca": "8 Rh at 2.86 Å and 6 In (4 at 3.23 and 2 at 3.26 Å)", "Rh": "6 In (4 at 2.75 and 2 at 2.86 Å), 2 Ca at 2.86 Å and 5 Rh (1 at 3.07 and 4 at 3.23 Å)", "In1": "8 Rh at 2.75 Å, 4 In at 3.23 Å and 2 Ca at 3.26 Å", "In2": "8 Rh at 2.86 Å, 4 Ca at 3.23 Å and 2 In at 3.26 Å", "In3": "8 Rh at 2.75 Å and 6 In (4 at 3.23 and 2 at 3.26 Å)"}, "lowest_mixture_of_other_formulas": [{"formula": "CaRh6In5", "space_group": "Cmmm", "share_of_atoms": 0.833, "formation_energy_eV_per_atom": -0.546, "structure_is_from": "Alexandria"}, {"formula": "CaRhIn", "space_group": "Pnma", "share_of_atoms": 0.083, "formation_energy_eV_per_atom": -0.614, "structure_is_from": "the Materials Project"}, {"formula": "CaRh2", "space_group": "P6_3/mmc", "share_of_atoms": 0.083, "formation_energy_eV_per_atom": -0.448, "structure_is_by_analogy": true}], "energy_above_that_mixture_meV_per_atom": -3}, "structure": {"cell": {"a": 4.568, "c": 6.521}, "sites": [["Ca", "1a", 0, 0, 0], ["Rh", "4i", 0, 0.5, 0.2643], ["In", "1b", 0, 0, 0.5], ["In", "1c", 0.5, 0.5, 0], ["In", "1d", 0.5, 0.5, 0.5]], "relaxed_in": "r²SCAN", "before_relaxation": {"source": "a calculated one from the Alexandria database", "space_group": "P4/mmm", "cell": {"a": 4.616, "c": 6.566}, "sites": [["Ca", "1a", 0, 0, 0], ["Rh", "4i", 0, 0.5, 0.2635], ["In", "1b", 0, 0, 0.5], ["In", "1c", 0.5, 0.5, 0], ["In", "1d", 0.5, 0.5, 0.5]]}}, "notes_on_the_results": {"notes": ["The relaxed crystal is itself among the listed phases, one from Alexandria.", "No lower state came from starting with parallel spins."]}, "run_times": {"relaxation_and_ground_state": ["The learned potential PET-MAD, first guess at the structure, which DFT may not use (8 atoms): 18 s on 4 vCPUs (AMD EPYC).", "r²SCAN single point, 5 runs (8 atoms): from 8 s (64 k-points, spin-polarised) to 15 s (256 k-points, spin-polarised, light settings) on 4 vCPUs (AMD EPYC), summing to 59 s.", "r²SCAN relaxation (8 atoms, 256 k-points, 4 steps): 16 s on 4 vCPUs (AMD EPYC).", "r²SCAN relaxation (8 atoms, 640 k-points, 4 steps): 9 s on 16 vCPUs (AMD EPYC).", "r²SCAN single point with band energies (8 atoms, 360 k-points, bands at 157 k-points): 15 s on 4 vCPUs (AMD EPYC).", "Together these used 9.6 vCPU-minutes."]}}